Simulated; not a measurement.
{"formula": "WRhPt3", "space_group": "C2/c", "property": "orbital make-up of the electronic states", "method": {"name": "r²SCAN, with Löwdin's projections of the states", "program": "our DFT code", "known_error": "In our tests on 61 crystals, our DFT code and VASP agreed within 0.05 eV on a centre and 1 point on a share nine times in ten, but another choice of orbitals often changes a share by 10 to 60% of itself, and typically moves a centre by 0.1 eV, or by 0.3 for an early metal's d and 0.7 for a metal's p."}, "notes": ["Our DFT code projects the states on free atoms' orbitals, made orthogonal by Löwdin's method, and our own script averages over energy, so counts and shares are approximate.", "A shell's centre is the mean energy of the middle 80% of its filled states, over all its element's atoms, and its marks are the means around their 10% and 90% points. Its count includes its share of the bonds, so a formally empty shell has one too.", "Energies are from the Fermi level, and states are counted down to −12 eV, or −17 for W 5d. A shell may have gaps between its marks, so its centre is a mean and needn't be a level. Weight in a distant band can pull a mark far out, and the centre too.", "Densities of states are of both spins, and are converged to about 5%, except beside narrow peaks and in dips. Those at the Fermi level are averaged over about 0.1 eV, so beside a steep edge they take in its tail.", "The rest of the states lies in shells that aren't named, such as most elements' outer s, or in no orbital, as between the atoms. Most metals' empty p shells aren't projected on, so their neighbours' counts and shares take in part of that weight.", "These states are calculated without spin–orbit coupling, which would split Pt 5d and W 5d."], "structure": {"cell": {"a": 4.793, "b": 13.86, "c": 4.782, "beta": 109.96}, "sites": [["W", "4e", 0, 0.1494, 0.25], ["Rh", "4e", 0, 0.344, 0.25], ["Pt", "4e", 0, 0.5544, 0.25], ["Pt", "4e", 0, 0.7507, 0.25], ["Pt", "4e", 0, 0.9481, 0.25]], "relaxed_in": "r²SCAN", "starting_structure": "a calculated one from the Alexandria database"}, "values": {"filled_shells": {"W 5d": {"electrons_per_atom": 4.7, "centre_eV": -3.62, "lower_mark_eV": -6.6, "upper_mark_eV": -0.7}, "Rh 4d": {"electrons_per_atom": 8.3, "centre_eV": -2.89, "lower_mark_eV": -6.0, "upper_mark_eV": -0.6}, "Pt 5d": {"electrons_per_atom": 8.9, "centre_eV": -3.97, "lower_mark_eV": -6.4, "upper_mark_eV": -1.2}}, "states_at_the_fermi_level_per_eV_per_atom": 0.84, "mean_states_per_eV_per_atom_in_ranges_from_the_fermi_level": {"−1.5 to 0 eV": 0.91, "−0.3 to 0 eV": 0.97, "0 to 0.3 eV": 0.81, "0 to 1.5 eV": 0.7}, "shares_at_the_fermi_level_percent": {"Pt 5d": 45, "Rh 4d": 28, "W 5d": 18, "the rest": 9}, "states_at_the_fermi_level_per_eV_per_atom_of_its_element": {"W 5d": 0.74, "Rh 4d": 1.19, "Pt 5d": 0.63}}, "ground_state": {"method": "r²SCAN", "program": "our DFT code", "energy_above_hull_meV_per_atom": 34, "magnetic_order": "none"}, "notes_on_the_results": {"notes": ["Within 1.5 eV of the Fermi level the density of states, per eV and atom and averaged over about 0.1 eV, is highest (1.19) at the lower end of that range. Within 1.5 eV of the Fermi level it is lowest (0.40) at +0.65 eV."]}, "run_times": {"this_property": ["Our DFT code, r²SCAN single point with density of states (10 atoms, 8×8×8 k-mesh, 15×15×15 k-mesh for the density of states): 54 s on 16 vCPUs (AMD EPYC)."]}}